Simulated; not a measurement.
{"formula": "SrAu3Al2", "space_group": "Cmcm", "property": "orbital make-up of the electronic states", "method": {"name": "r²SCAN, with Löwdin's projections of the states", "program": "our DFT code", "known_error": "In our tests on 61 crystals, our DFT code and VASP agreed within 0.05 eV on a centre and 1 point on a share nine times in ten, but another choice of orbitals often changes a share by 10 to 60% of itself, and typically moves a centre by 0.1 eV, or by 0.3 for an early metal's d and 0.7 for a metal's p."}, "notes": ["Our DFT code projects the states on free atoms' orbitals, made orthogonal by Löwdin's method, and our own script averages over energy, so counts and shares are approximate.", "A shell's centre is the mean energy of the middle 80% of its filled states, over all its element's atoms, and its marks are the means around their 10% and 90% points. Its count includes its share of the bonds, so a formally empty shell has one too.", "Energies are from the Fermi level, and states are counted down to −12 eV, or −17 for Al 3p. A shell may have gaps between its marks, so its centre is a mean and needn't be a level. Weight in a distant band can pull a mark far out, and the centre too.", "Densities of states are of both spins, and are converged to about 5%, except beside narrow peaks and in dips. Those at the Fermi level are averaged over about 0.1 eV, so beside a steep edge they take in its tail.", "The rest of the states lies in shells that aren't named, such as most elements' outer s, or in no orbital, as between the atoms. Most metals' empty p shells aren't projected on, so their neighbours' counts and shares take in part of that weight.", "The empty d shell of Sr is projected on for the shares, and not for the counts.", "The d shell of Sr is wide enough to take in part of the neighbours' states, so its weight at the Fermi level can be too high.", "These states are calculated without spin–orbit coupling, which would split Au 5d."], "values": {"filled_shells": {"Au 5d": {"electrons_per_atom": 9.7, "centre_eV": -5.2, "lower_mark_eV": -6.6, "upper_mark_eV": -3.8}, "Al 3p": {"electrons_per_atom": 2.7, "centre_eV": -3.68, "lower_mark_eV": -7.6, "upper_mark_eV": -0.5}}, "states_at_the_fermi_level_per_eV_per_atom": 0.4, "mean_states_per_eV_per_atom_in_ranges_from_the_fermi_level": {"−1.5 to 0 eV": 0.33, "−0.3 to 0 eV": 0.42, "0 to 0.3 eV": 0.37, "0 to 1.5 eV": 0.29}, "shares_at_the_fermi_level_percent": {"Al 3p": 37, "Sr 4d": 24, "Au 5d": 10, "the rest": 29}, "states_at_the_fermi_level_per_eV_per_atom_of_its_element": {"Sr 4d": 0.57, "Au 5d": 0.084, "Al 3p": 0.45}}, "structure": {"cell": {"a": 10.728, "b": 8.503, "c": 5.515}, "sites": [["Sr", "4c", 0, 0.1803, 0.25], ["Au", "4c", 0, 0.5679, 0.25], ["Au", "8g", 0.1917, 0.7896, 0.25], ["Al", "8e", 0.2968, 0, 0]], "relaxed_in": "r²SCAN", "starting_structure": "a calculated one from the Alexandria database"}, "ground_state": {"method": "r²SCAN", "program": "our DFT code", "energy_above_hull_meV_per_atom": 0, "magnetic_order": "none"}, "notes_on_the_results": {"notes": ["Within 1.5 eV of the Fermi level the density of states, per eV and atom and averaged over about 0.1 eV, is highest (0.43) at −0.10 eV. It stays above half of that from −1.43 to +1.03 eV. Within 1.5 eV of the Fermi level it is lowest (0.17) at +1.25 eV."]}, "run_times": {"this_property": ["Our DFT code, r²SCAN single point with density of states, 2 runs (12 atoms, 252 k-points, 1,200-point k-mesh for the density of states): 33 to 34 s each on 16 vCPUs (AMD EPYC).", "Of these, the runs added for the analysis of the shells (methods run: r²SCAN) used 8.8 vCPU-minutes.", "Of these, the runs added for the analysis of the Fermi level (methods run: r²SCAN) used 9.1 vCPU-minutes.", "A calculation may also rest on runs that weren't added for it."]}}